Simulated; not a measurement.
{"formula": "Ta4Cr3Fe", "space_group": "Pmmm", "property": "magnetic ordering temperature, exchange couplings and magnons", "method": {"name": "r²SCAN linear response, with a classical Monte Carlo", "program": "The DFT code and UppASD 6.0.2"}, "notes": ["The spins are turned slightly, with all the electrons free to relax, and the energy is mapped on E = −Σ J e·e over pairs of unit vectors, so a positive J favours parallel spins.", "The model leaves out anisotropy, which can hold a collinear order against a small gain.", "The Curie–Weiss temperature is much rougher than an ordering temperature, and can have the wrong sign where couplings compete.", "A coupling's neighbours are the number of such pairs that an atom of its first site has, on average.", "An element's sites are numbered as they come in the structure.", "The values leave out spin–orbit coupling.", "The remaining notes are on the crystal's structure and ground state.", "r²SCAN puts the magnetic metals Cr, Fe and Co too low in energy beside many of their compounds, so one that has been made can seem unstable, most of all where that element is among its competing phases.", "r²SCAN can give a metal moments that are too large, or that the real one lacks, and can choose the wrong order."], "caution": "Some of these results are doubtful; see the notes after them.", "structure": {"cell": {"a": 3.083, "b": 4.355, "c": 8.689}, "sites": [["Ta", "1a", 0, 0, 0], ["Ta", "1c", 0, 0, 0.5], ["Ta", "2r", 0, 0.5, 0.2529], ["Cr", "1f", 0.5, 0.5, 0], ["Cr", "2s", 0.5, 0, 0.2518], ["Fe", "1h", 0.5, 0.5, 0.5]], "relaxed_in": "r²SCAN", "starting_structure": "a calculated one from the Alexandria database"}, "values": {"curie_temperature_K": null, "mean_field_temperature_K": null, "curie_weiss_temperature_K": 309, "model_keeps_the_order": false, "magnon_bandwidth_meV": null, "mean_spins_with_what_they_induce_μB": {"Cr1": 0.89, "Cr2": 0.46, "Fe": 0.81}, "chief_couplings": [{"pair": "Cr2–Fe", "distance_Å": 3.07, "neighbours": 2, "spins": "opposed", "J_meV": 3.2}, {"pair": "Cr1–Cr1", "distance_Å": 3.08, "neighbours": 2, "spins": "parallel", "J_meV": 28.5}, {"pair": "Cr2–Cr2", "distance_Å": 3.08, "neighbours": 2, "spins": "parallel", "J_meV": 9.8}, {"pair": "Fe–Fe", "distance_Å": 3.08, "neighbours": 2, "spins": "parallel", "J_meV": 12.1}, {"pair": "Fe–Fe", "distance_Å": 6.17, "neighbours": 2, "spins": "parallel", "J_meV": 5.8}, {"pair": "Cr1–Cr2", "distance_Å": 3.09, "neighbours": 4, "spins": "parallel", "J_meV": 18.4}, {"pair": "Cr1–Cr2", "distance_Å": 4.36, "neighbours": 8, "spins": "parallel", "J_meV": 2.6}]}, "ground_state": {"method": "r²SCAN", "program": "dft", "energy_above_hull_meV_per_atom": 68, "magnetic_order": "ferrimagnetic"}, "notes_on_the_results": {"notes": ["In this calculation it is a metal. The moment on Ta1 (0.22 μB) counts as induced, and not as a spin. Induced moments are by Hirshfeld's partitioning. The spins of Fe are given the atoms' own moments, by Hirshfeld's partitioning, since the DFT code's figure for the moment that turns with each is much smaller, or of the other sign. The magnons depend on that choice, and are rough.", "All of one atom's couplings add up to: Cr1 +169, Cr2 +97.1, Fe +28.2 meV. In such a sum each counts as positive where it favours this order. The model fades them out between 12 and 24 Å, and each sum is of the faded ones, though the chief couplings are given whole. In the model, parallel spins lie 2.9 meV per spin above this order, with the structure held.", "Cooled in UppASD, the model ends in a spiral or canted state, 2.6 meV per spin below this order. That gain is 5.0% of the cooled state's energy. In that state the Cr2–Fe pairs at 3.07 Å that are opposed in this order have a mean cosine of −0.21, and the Cr1–Fe pairs at 5.33 Å that are opposed in this order have a mean cosine of −0.39.", "In a classical Monte Carlo (UppASD) the cooled state orders at 240 K, against 486 K in mean field. Since that state isn't the collinear order that was calculated, neither of its temperatures is given as a value. Couplings from small turns may not hold so far from the calculated order, so they suggest only that turning some spins would lower it. Moments this small change their size as they turn, which the model leaves out, so the temperatures may be wrong by a factor of two or more. In a ferrimagnet the Curie–Weiss temperature describes only the susceptibility far above the transition, and says little about the transition itself.", "The response is on a k-mesh of 768 points, with a smearing of 0.1 eV.", "A metal's distant couplings converge slowly. In our test on 142 metals of up to 16 atoms, by the force theorem, a k-mesh 1.5 times as fine, with the couplings faded out by 36 Å, changed the mean-field temperature by a median 1%. It changed those stiffnesses and magnon speeds that we would give as values by a median 3%, and one in ten by over 14%, and it reversed the order's stability against small turns in 9 of the metals."]}, "run_times": {"this_property": ["r²SCAN single point (8 atoms, 150 k-points, spin-polarised, light settings): 9 s on 4 vCPUs (AMD EPYC).", "r²SCAN single point with exchange couplings (8 atoms, 768 k-points, spin-polarised): 23 min on 8 vCPUs (Intel Xeon).", "UppASD, classical Heisenberg Monte Carlo temperature scan with the model's ground state (4 spins and 3,876 couplings per cell, supercells of some thousands of spins): 18 min on 4 vCPUs (AMD EPYC).", "Together these used 4.3 vCPU-hours."]}}